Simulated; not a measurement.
{"material": "amorphous Si₃N₄", "defect": "Br in place of N", "method": "These results are calculated by density functional theory, in the hybrid HSE06 unless a key names another functional. The film is modelled by 6 periodic cells, with no surface, which were chosen from 32 for a low energy, a wide gap and few dangling bonds. First learned NEP potentials quenched them from the melt at about 20 K/ps and a chosen density, with springs against gas molecules, and the learned PET-MAD-S 1.6 annealed those. r²SCAN then aged each by keeping whichever of over 100 local disturbances lowered it, and r²SCAN+rVV10 relaxed it to zero stress. Plain r²SCAN then relaxed its atoms once more. Each site is a random N atom of a cell. The film only relaxes about the defect, and isn't melted or annealed with it, so an impurity that was there during growth may be bonded otherwise. Our plane-wave PAW DFT code relaxed each charge at fixed volume and spin, first in r²SCAN (500 eV) from distorted starts and from the neighbouring charges' structures, and then in HSE06 (450 eV) from the best of those, at Γ. Spin–orbit coupling and zero-point motion are left out. Charged cells have Kumagai and Oba's correction, and vertical levels that of Gake et al., both in our own code, with the film's dielectric constants from perturbation theory in r²SCAN, at Γ in one to three of its cells.", "known_error": "In our tests, mostly on vacancies, H and main-group guests in oxides and nitrides, a site's thermodynamic level in HSE06 moved by 0.05 eV in VASP at the same structures (root mean square), by 0.2 in a cell four times as large, and by 0.2 with 60% more starts, which moved a mean of six sites by 0.1. Most hardly moved, and a few by 1 eV or more. Those starts moved HSE06's vertical levels by 0.4 eV, and formation energies in both HSE06 and r²SCAN by 0.2, apart from two sites in Si₃N₄. Where we compared them, HSE06's gaps of such cells lay from about 1.5 eV under measured ones (SiO₂ and AlN) to about 1 over (Nb₂O₅), so whether a level near an edge is in a real film's gap isn't settled.", "check_against_measurements": "We found no measured level of an identified defect in an amorphous nitride. In HSE06, eleven vertical levels in amorphous oxides were 0.9 eV from measured absorption, photoemission and detrapping energies (root mean square), which misses our bar of 0.6, though an absorption also has the attraction that these leave out. The error in a change was 1.2 eV, against 2.1 for predicting none. HSE06's thermodynamic levels in two silicate glasses failed against redox potentials in melts: under 80% of pairs were in order, and changes were worse than predicting none. A melt compensates each charge and these cells don't, and the errors follow the defect's charge, by about 1 eV for each unit.", "warnings": ["Some of these results are doubtful; see the notes after them."], "definitions": "A level is the Fermi level at which two relaxed charges are equal in energy, whatever barrier lies between them. A vertical level keeps the atoms of its first charge, and has no attraction between electron and hole. Each method's edges are its own highest filled and lowest empty levels of the same cell with nothing added. They can be tail states, and they and the film's own traps can lie on the miscoordinated atoms that a fast quench leaves. U is the level at which a charge gains an electron less that at which it loses one. It is given only at sites where every carrier is on or beside the defect, so its mean needn't be the difference of the mean levels. A carrier counts as spread if under about half of it lies in a sphere of 15 atoms' volume. So small a cell can't hold a shallow, hydrogen-like state. A state with no unpaired electron is spin-restricted. Each method has its own state of each charge, which is the lowest that it found, except that one with a spread carrier has to be 0.7 eV lower to count, and one with a carrier trapped elsewhere 0.5 eV. Charges that weren't tried can be lower, as the film itself can trap further carriers. A bond is any contact within 0.45 Å of the covalent radii's sum that no third atom bridges at over 80°. Formation energies have the Fermi level at the method's own valence edge, and exchange atoms with solid Br₂ and N₂ molecules. They leave out what the glass itself gained, where undoing the defect shows a gain. An atom's spin or share is that in its Voronoi cell.", "charges_tried": ["+2", "+1", "0", "−1"], "site": "4 of 6", "place_angstrom": [9.58, 3.28, 4.01], "bonds_of_the_N_that_was_there_in_r2scan": "Si at 1.63, Si at 1.65 Å", "the_host_cells_atoms_by_number_of_bonds_in_r2scan": {"N": {"2": 3, "3": 56, "4": 5}, "Si": {"4": 46, "5": 2}}, "structure_before_relaxing_made_from_the_r2scan_host": {"lattice_angstrom": [[10.895, -0.11, -0.23], [-0.111, 10.593, 0.037], [-0.231, 0.037, 10.568]], "positions_angstrom": {"N1": [8.18, 4.23, 0.93], "N2": [6.52, 0.1, 9.46], "N3": [7.82, 9.2, 4.79], "N4": [3.16, 2.53, 0.58], "N5": [0.16, 4.86, 8.09], "N6": [5.73, 0.32, 6.84], "N7": [5.23, 3.56, 2.25], "N8": [5.9, 0.13, 4.06], "N9": [1.57, 10.33, 7.78], "N10": [7.11, 6.58, 0.59], "N11": [5.29, 4.15, 7.15], "N12": [2.09, 9.65, 10.44], "N13": [7.27, 9.54, 2.02], "N14": [4.32, 7.58, 6.56], "N15": [3.23, 3.65, 5.17], "N16": [2.48, 4.24, 2.72], "N17": [7.47, 2.34, 8.16], "N18": [1.25, 0.19, 2.22], "N19": [9.86, 2.35, 6.88], "N20": [9.54, 6.27, 9.98], "N21": [8.59, 1.46, 0.4], "N22": [4.88, 6.47, 9.06], "N23": [1.02, 7.09, 6.51], "N24": [4.81, 5.26, 4.49], "N25": [6.9, 1.74, 2.34], "N26": [1.92, 1.7, 6.45], "N27": [6.91, 8.38, 7.76], "N28": [8.71, 10.39, 7.96], "N29": [4.51, 9.2, 8.72], "N30": [4.66, 8.19, 0.63], "N31": [4.71, 6.1, 1.79], "N32": [8.92, 7.16, 2.11], "N33": [7.29, 5.13, 8.63], "N34": [2.18, 9.92, 4.8], "N35": [9.76, 3.53, 9.56], "N36": [10.87, 2.75, 1.55], "N37": [7.17, 5.26, 3.31], "N38": [8.37, 8.78, 10.25], "N39": [5.85, 2.62, 10.38], "N40": [7.79, 4.11, 5.99], "N41": [1.22, 1.8, 4.05], "N42": [1.27, 2.48, 8.97], "N43": [5.33, 8.03, 3.6], "N44": [9.33, 7.93, 6.5], "N45": [3.6, 4.05, 9.38], "N46": [-0.28, 8.82, 8.97], "N47": [2.66, 8.55, 2.48], "N48": [1.31, 4.8, 0.21], "N49": [10.42, 10.21, 5.78], "N50": [2.99, 6.85, 4.39], "N51": [9.47, 0.51, 3.03], "N52": [5.72, 2.46, 4.88], "N53": [2.82, 5.52, 7.28], "N54": [0.02, 5.5, 2.73], "N55": [2.38, 7.81, 8.79], "N56": [3.78, 1.49, 3.0], "N57": [8.13, 1.24, 5.53], "N58": [3.88, 1.31, 8.79], "N59": [9.49, 5.95, 4.81], "N60": [0.95, 4.51, 5.32], "N61": [0.29, 7.95, 4.06], "N62": [0.25, 8.2, 1.18], "N63": [6.75, 6.78, 5.57], "Si64": [7.53, 9.54, 8.91], "Si65": [2.08, 3.61, 10.06], "Si66": [6.29, 0.96, 5.51], "Si67": [5.5, 5.11, 2.94], "Si68": [5.27, 7.87, 7.98], "Si69": [10.62, 7.15, 2.35], "Si70": [8.03, 5.71, 1.96], "Si71": [4.94, 7.01, 5.02], "Si72": [5.34, 6.65, 0.23], "Si73": [1.35, 0.1, 6.06], "Si74": [7.65, 8.09, 6.18], "Si75": [7.79, 5.53, 4.99], "Si76": [4.2, 5.05, 8.19], "Si77": [5.13, 0.16, 8.33], "Si78": [10.46, 7.28, 5.35], "Si79": [6.63, 3.06, 1.33], "Si80": [-0.21, 3.17, 8.38], "Si81": [4.85, 3.74, 5.55], "Si82": [8.1, 0.59, 1.91], "Si83": [1.75, 2.88, 5.28], "Si84": [2.38, 0.58, 3.5], "Si85": [2.02, 8.28, 4.08], "Si86": [7.11, 1.65, 9.69], "Si87": [3.44, 8.7, 9.91], "Si88": [10.62, 5.05, 9.49], "Si89": [6.99, 3.97, 7.55], "Si90": [8.9, 2.9, 5.45], "Si91": [9.89, 9.35, 7.28], "Si92": [9.53, 2.9, 0.5], "Si93": [7.93, 5.56, 10.0], "Si94": [7.91, 8.21, 1.15], "Si95": [9.12, -0.08, 4.68], "Si96": [0.98, 4.37, 1.87], "Si97": [1.35, 9.15, 8.96], "Si98": [4.19, 7.75, 2.26], "Si99": [2.68, 7.22, 7.19], "Si100": [3.54, 2.98, 2.14], "Si101": [11.0, 1.32, 2.58], "Si102": [2.93, 5.1, 4.26], "Si103": [5.48, 1.63, 3.37], "Si104": [6.51, 9.3, 3.63], "Si105": [1.56, 9.36, 1.39], "Si106": [1.18, 5.39, 6.84], "Si107": [2.27, 1.35, 8.1], "Si108": [10.42, 4.69, 4.07], "Si109": [8.53, 1.32, 7.27], "Si110": [9.9, 7.98, 10.1], "Si111": [4.21, 2.55, 9.93], "Br112": [9.58, 3.28, 4.01]}}, "gap_in_hse06_ev": 4.14, "gap_in_r2scan_ev": 3.26, "levels": [{"charges": "+2/+1", "above_valence_edge_in_hse06_ev": 1.96, "below_conduction_edge_in_hse06_ev": 2.18, "above_valence_edge_in_r2scan_ev": 1.29, "notes_on_hse06": ["Here a carrier lies mainly on the film's atoms beyond the defect's first neighbours at charge +1, in a trap that the film has anyway or that the defect made."]}, {"charges": "+1/0", "above_valence_edge_in_hse06_ev": 1.91, "below_conduction_edge_in_hse06_ev": 2.23, "above_valence_edge_in_r2scan_ev": 1.27, "notes_on_hse06": ["Here a carrier lies mainly on the film's atoms beyond the defect's first neighbours at charge +1, in a trap that the film has anyway or that the defect made."]}, {"charges": "0/−1", "above_valence_edge_in_hse06_ev": 2.96, "below_conduction_edge_in_hse06_ev": 1.18, "above_valence_edge_in_r2scan_ev": 2.27, "notes_on_hse06": ["Here the spin changes on the atoms beside the Br, and hardly on the Br itself."]}, {"charges": "+2/0", "above_valence_edge_in_hse06_ev": 1.93, "below_conduction_edge_in_hse06_ev": 2.2, "above_valence_edge_in_r2scan_ev": 1.28}], "vertical_levels": [{"from_charge": "0", "to_charge": "−1", "above_valence_edge_in_hse06_ev": 4.19, "below_conduction_edge_in_hse06_ev": -0.05, "notes_on_hse06": ["Here it lies within the conduction band."]}, {"from_charge": "−1", "to_charge": "0", "above_valence_edge_in_hse06_ev": 1.69, "below_conduction_edge_in_hse06_ev": 2.45}], "states_in_hse06": [{"charge": "+2", "unpaired_electrons": 0, "lowest_of_the_charges_tried_at_fermi_levels": "below 1.93 eV", "formation_energy_in_r2scan_ev": 1.76, "correction_included_in_hse06_ev": 1.07, "bonds_of_the_added_Br": "Si at 2.23, Si at 2.27 Å", "unpaired_electrons_tried_in_either_method": [0], "starts": {"HSE06": 1, "r²SCAN": 8}, "largest_force_ev_per_angstrom": 0.044, "relaxed_positions_of_atoms_that_moved_over_0.15_angstrom": {"N6": [6.07, 0.41, 6.94], "N19": [10.08, 2.36, 6.8], "N60": [0.83, 4.43, 5.4], "Si90": [8.82, 2.82, 5.91], "Si108": [10.56, 4.94, 4.09], "Si109": [7.71, 0.92, 7.31], "Br112": [9.25, 3.18, 3.72]}}, {"charge": "+1", "unpaired_electrons": 1, "carriers": "some trapped elsewhere in the film", "formation_energy_in_r2scan_ev": 3.05, "correction_included_in_hse06_ev": 0.41, "bonds_of_the_added_Br": "Si at 2.24, Si at 2.27 Å", "atoms_with_most_spin": [{"atom": "Si79", "spin": 0.45, "from_the_added_atom_angstrom": 3.6, "bonds": "N at 1.70, N at 1.71, N at 1.75 Å"}, {"atom": "N1", "spin": 0.15, "from_the_added_atom_angstrom": 3.2, "bonds": "Si at 1.73, Si at 1.79, Si at 1.81 Å"}], "other_minima": [{"uncorrected_energy_over_this_in_hse06_ev": 0.89, "unpaired_electrons": 1, "carriers": "on or beside the defect"}, {"uncorrected_energy_over_this_in_hse06_ev": 0.99, "unpaired_electrons": 1}], "unpaired_electrons_tried_in_either_method": [1], "starts": {"HSE06": 4, "r²SCAN": 19}, "largest_force_ev_per_angstrom": 0.033, "relaxed_positions_of_atoms_that_moved_over_0.15_angstrom": {"N1": [8.62, 4.47, 0.87], "N6": [6.07, 0.4, 6.97], "N7": [5.06, 3.4, 2.45], "N19": [10.07, 2.36, 6.77], "N20": [9.6, 6.35, 9.82], "N33": [7.22, 5.12, 8.77], "N52": [5.58, 2.42, 4.93], "N60": [0.83, 4.42, 5.38], "Si79": [6.45, 3.06, 1.43], "Si90": [8.8, 2.82, 5.89], "Si100": [3.42, 2.89, 2.17], "Si108": [10.58, 4.95, 4.09], "Si109": [7.7, 0.94, 7.34], "Br112": [9.24, 3.19, 3.7]}}, {"charge": "0", "unpaired_electrons": 0, "carriers": "on or beside the defect", "lowest_of_the_charges_tried_at_fermi_levels": "above 1.93 eV and below 2.96 eV", "formation_energy_in_r2scan_ev": 4.31, "bonds_of_the_added_Br": "Si at 2.23, Si at 2.39 Å", "shortest_new_or_shortened_unbridged_contacts_between_the_films_cations": ["Si70–Si108 at 2.18 Å"], "unpaired_electrons_tried_in_either_method": [0, 2], "starts": {"HSE06": 1, "r²SCAN": 31}, "largest_force_ev_per_angstrom": 0.057, "relaxed_positions_of_atoms_that_moved_over_0.15_angstrom": {"N5": [-0.05, 4.81, 8.06], "N6": [5.57, 0.29, 6.8], "N10": [7.04, 6.73, 0.48], "N15": [3.07, 3.81, 5.18], "N19": [9.92, 2.38, 7.02], "N33": [7.1, 4.95, 8.93], "N40": [8.04, 4.39, 6.33], "N53": [2.77, 5.47, 7.42], "N54": [0.41, 5.7, 2.72], "N57": [8.07, 1.01, 5.56], "N59": [9.56, 5.83, 4.97], "N60": [0.56, 4.19, 5.72], "Si70": [8.43, 5.46, 2.32], "Si80": [-0.16, 3.04, 8.59], "Si90": [9.75, 3.96, 6.24], "Si93": [7.8, 5.63, 10.16], "Si102": [3.04, 5.17, 4.1], "Si108": [10.12, 4.92, 3.58], "Br112": [9.23, 2.95, 4.14]}}, {"charge": "−1", "unpaired_electrons": 1, "carriers": "on or beside the defect", "lowest_of_the_charges_tried_at_fermi_levels": "above 2.96 eV", "formation_energy_in_r2scan_ev": 6.59, "correction_included_in_hse06_ev": -0.03, "bonds_of_the_added_Br": "Si at 2.27, Si at 2.40 Å", "shortest_new_or_shortened_unbridged_contacts_between_the_films_cations": ["Si70–Si108 at 2.20 Å"], "atoms_with_most_spin": [{"atom": "Si108", "spin": 0.46, "from_the_added_atom_angstrom": 2.4, "bonds": "N at 1.79, N at 1.81, Si at 2.20, Br at 2.40 Å"}, {"atom": "N54", "spin": 0.11, "from_the_added_atom_angstrom": 4.1, "bonds": "Si at 1.70, Si at 1.72, Si at 1.79 Å"}, {"atom": "Br112", "spin": 0.1}], "unpaired_electrons_tried_in_either_method": [1], "starts": {"HSE06": 1, "r²SCAN": 27}, "largest_force_ev_per_angstrom": 0.053, "relaxed_positions_of_atoms_that_moved_over_0.15_angstrom": {"N3": [7.84, 9.08, 4.69], "N5": [0.01, 4.85, 8.16], "N6": [5.47, 0.29, 6.78], "N10": [7.03, 6.74, 0.46], "N15": [3.08, 3.81, 5.19], "N19": [9.91, 2.37, 7.04], "N26": [2.06, 1.64, 6.44], "N33": [7.11, 4.96, 8.93], "N40": [8.06, 4.4, 6.33], "N54": [0.46, 5.88, 2.56], "N57": [8.04, 0.93, 5.62], "N59": [9.6, 5.8, 4.89], "N60": [0.58, 4.12, 5.87], "N62": [0.2, 8.4, 1.14], "Si69": [10.65, 7.34, 2.27], "Si70": [8.5, 5.43, 2.33], "Si80": [-0.17, 3.1, 8.58], "Si90": [9.72, 3.85, 6.1], "Si93": [7.81, 5.63, 10.17], "Si102": [3.05, 5.16, 4.1], "Si106": [1.17, 5.29, 6.98], "Si108": [10.3, 4.89, 3.48], "Br112": [9.11, 2.9, 4.13]}}], "notes_on_the_results": {"warnings": ["In Si₃N₄, in both HSE06 and r²SCAN, a longer search lowered a few sites of defects in place of N by 2 eV or more, as the network rebonded about them, so these formation energies are the least settled."]}}